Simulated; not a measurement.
{"formula": "ScAl3C3", "space_group": "P6_3/mmc", "property": "Seebeck coefficient against doping and temperature", "of": {"carriers": "holes"}, "method": {"name": "Boltzmann equation at a constant relaxation time, on HSE06's bands with spin–orbit coupling, as our own script fitted them to its levels and r²SCAN's", "program": "The DFT code and BoltzTraP2 26.3.1", "known_error": "In our tests on 16 doped crystals with gaps under 1 eV in r²SCAN, it missed 66 measured coefficients by 20 μV/K in the median, and nine in ten by under 70. Our checks add no k-points between the lines that a note describes, so a value can occasionally be off by several times what they show, above all where many bands cross near an edge, as in a supercell."}, "notes": ["Each mass is that of one parabolic band with as many holes and the same conductivity or Seebeck coefficient. Those are of the holes alone, and count the undoped crystal's own among them.", "The values without an axis are for grains of all orientations side by side.", "While one sign of carrier conducts, the coefficient depends on how the relaxation time changes with energy, and not on its length. The second set of values has scattering in proportion to the density of states, which in doped crystals missed measurements by more, nearly always falling short, and sometimes had the wrong sign.", "The highest power factor is sought among the dopings of 10¹⁷ to 10²¹ per cm³ that give the coefficient the carriers' own sign, and leave the Fermi level within 0.5 eV of the gap.", "Doping only moves the Fermi level in the static crystal's bands, which is crude at 10²¹ per cm³. Phonon drag and polarons are left out, and whether the crystal can be so doped or so heated isn't calculated.", "The remaining notes are on the crystal's structure and ground state.", "In an intermetallic compound, boride, carbide or silicide of a transition metal, the gap in r²SCAN can be too wide as well as too narrow."], "caution": "Some of these results are doubtful; see the notes after them.", "structure": {"cell": {"a": 3.346, "c": 16.722}, "sites": [["Sc", "2a", 0, 0, 0], ["Al", "2c", "1/3", "2/3", 0.25], ["Al", "4f", "1/3", "2/3", 0.6295], ["C", "2d", "1/3", "2/3", 0.75], ["C", "4f", "1/3", "2/3", 0.0869]], "relaxed_in": "r²SCAN", "starting_structure": "a measured one from the Crystallography Open Database"}, "values": {"net_doping_per_cm3": [1e+18, 1e+19, 1e+20, 1e+21], "seebeck_coefficient_microvolt_per_K": {"300 K": [410, 220, 74, 32], "600 K": [501, 308, 134, 56], "900 K": [230, 358, 183, null]}, "seebeck_coefficient_with_scattering_by_density_of_states_microvolt_per_K": {"300 K": [361, 173, 43, -6], "600 K": [449, 255, 87, -11], "900 K": [346, 301, 122, -2]}, "seebeck_coefficient_by_axis_microvolt_per_K": {"a": {"300 K": [416, 225, 80, 53], "600 K": [508, 321, 150, 93], "900 K": [-96, 370, 219, 123]}, "c": {"300 K": [409, 218, 72, null], "600 K": [499, 304, 128, null], "900 K": [447, 353, 169, null]}}, "conductivity_over_relaxation_time_1e18_per_ohm_m_s": {"300 K": [0.079, 0.78, 6.9, 44], "600 K": [0.072, 0.71, 6.5, 43], "900 K": [0.12, 0.66, 6.1, 41]}, "conductivity_over_relaxation_time_by_axis_1e18_per_ohm_m_s": {"a": {"300 K": [0.026, 0.26, 2.5, 29], "600 K": [0.025, 0.25, 2.5, 30], "900 K": [0.074, 0.26, 2.5, 30]}, "c": {"300 K": [0.18, 1.8, 16, null], "600 K": [0.16, 1.6, 15, null], "900 K": [0.22, 1.5, 13, null]}}, "undoped_seebeck_coefficient_microvolt_per_K": {"600 K": -46, "900 K": -58}, "undoped_seebeck_coefficient_with_scattering_by_density_of_states_microvolt_per_K": {"600 K": 302, "900 K": 194}, "undoped_seebeck_coefficient_by_axis_microvolt_per_K": {"a": {"600 K": -511, "900 K": -384}, "c": {"600 K": 489, "900 K": 357}}, "undoped_conductivity_over_relaxation_time_1e18_per_ohm_m_s": {"600 K": 0.0054, "900 K": 0.11}, "undoped_conductivity_over_relaxation_time_by_axis_1e18_per_ohm_m_s": {"a": {"600 K": 0.0043, "900 K": 0.089}, "c": {"600 K": 0.0075, "900 K": 0.14}}, "undoped_carriers_of_each_sign_per_cm3": {"600 K": 3.7e+16, "900 K": 7.9e+17}, "fermi_level_below_the_valence_band_top_eV": {"300 K": [-0.06, 0.01, 0.13, 0.48], "600 K": [-0.18, -0.05, 0.11, 0.47], "900 K": [-0.29, -0.13, 0.08, 0.45]}, "conductivity_mass_in_electron_masses": {"300 K": [0.36, 0.36, 0.41, 0.64], "600 K": [0.39, 0.4, 0.43, 0.66], "900 K": [0.43, 0.43, 0.46, 0.68]}, "seebeck_mass_in_electron_masses": {"300 K": [0.52, 0.53, 0.55, 1.1], "600 K": [0.54, 0.54, 0.56, 0.95], "900 K": [0.57, 0.57, 0.59, null]}, "highest_power_factor_over_relaxation_time_1e10_W_per_m_K2_s": {"300 K": null, "600 K": null, "900 K": null}, "doping_at_that_power_factor_per_cm3": {"300 K": null, "600 K": null, "900 K": null}, "seebeck_coefficient_at_that_power_factor_microvolt_per_K": {"300 K": null, "600 K": null, "900 K": null}, "with_a_coefficient_of_at_least_100_microvolt_per_K": {"highest_power_factor_over_relaxation_time_1e10_W_per_m_K2_s": {"300 K": 4.4, "600 K": 12, "900 K": null}, "doping_at_that_power_factor_per_cm3": {"300 K": 3e+19, "600 K": 9e+19, "900 K": null}, "seebeck_coefficient_at_that_power_factor_microvolt_per_K": {"300 K": 137, "600 K": 139, "900 K": null}}, "gap_of_these_bands_eV": 0.74}, "ground_state": {"method": "r²SCAN", "program": "dft", "energy_above_hull_meV_per_atom": 0, "magnetic_order": "none"}, "notes_on_the_results": {"notes": ["The bands are r²SCAN's, corrected by a fit to HSE06's own levels at 44 k-points. Near the edges the fit misses a point that is left out of it by about 1 meV, on average.", "The bands have a gap of 0.74 eV, against a gap of 0.29 eV in r²SCAN with spin–orbit coupling.", "The sums count the calculated bands' states within 1.2 eV of the band edges, with BoltzTraP2's limit on the Fermi function's argument (fd._FD_XMAX) set to 60. For the second set, our script finds the mean squared velocity at each energy in bins of 0.005 meV, on up to eight randomly shifted k-meshes.", "BoltzTraP2 interpolated the bands from 226 k-points that symmetry leaves distinct, and misses further points near the edges by about 1 meV. The crystal's lattice planes lie up to 16.7 Å apart, so each k-point near a band edge was put on a line of 12 across the zone, at right angles to those planes. As a check, the sums were repeated with lines of half as many, and with a Fourier series that is smoother from one line to the next, each time with other random shifts. That changes the given tables of Seebeck coefficients and conductivities by 5% or less, with a coefficient's size taken as at least 86 μV/K and at most 500. Any that it changes by over 5%, or doesn't give, is null, as is an axis's coefficient wherever its conductivity is. So is any mass or power factor that rests on one, or itself changes by over 10%, or whose best doping isn't settled.", "The undoped crystal's own electrons and holes change the coefficient by 10 μV/K or more up to 10¹⁸ per cm³ at 900 K, and the second set's often at heavier doping and lower temperature too. Those values hang on the gap, and on giving electrons and holes the same relaxation time.", "The undoped values hang on the gap, and the coefficient above all on the assumption that electrons and holes have the same relaxation time. At 600 and 900 K the two sets disagree even in its sign, so the bands alone don't settle it. At 600 K they hold only for a perfect crystal, since a real one's defects can outnumber so few carriers. At 300 K so few carriers cross the gap that they aren't given."]}, "run_times": {"this_property": ["r²SCAN+SOC single point with band energies, 5 runs (14 atoms, 162 k-points): from 10 s (bands at 42 k-points) to 25 s (bands at 116 k-points) on 16 vCPUs, summing to 74 s.", "Gaussian-process model of a hybrid's correction to the bands, 3 runs: 1 to 2 s each on 4 vCPUs (Intel Xeon), summing to 4 s.", "HSE06+SOC single point with band energies, 2 runs (14 atoms, 72 k-points, light settings): 65 s (bands at 18 k-points) and 86 s (bands at 12 k-points) on 16 vCPUs (AMD EPYC).", "BoltzTraP2, band interpolation and Boltzmann transport, 3 runs (14 atoms, 8 bands): from 17 s (226 irreducible k-points) to 20 s (184 irreducible k-points) on 4 vCPUs (AMD EPYC), summing to 56 s.", "Together these used 64 vCPU-minutes."]}}